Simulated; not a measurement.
{"formula": "MgHfO3", "space_group": "Pnma", "property": "band gap under pressure", "method": {"name": "r²SCAN, from cells of slightly less and more volume with the shape and atoms relaxed, at 0 K", "program": "dft", "known_error": "In our tests of r²SCAN on nine mostly stiff crystals without moments, the gap's dE/d ln V was on average 1.0 eV from the measured one and its dE/dP 7 meV per GPa, though a soft crystal's error per GPa can be many times that."}, "notes": ["The slopes leave out spin–orbit coupling, which can change them.", "The remaining notes are on the crystal's structure and ground state.", "The gap in r²SCAN is typically 20 to 30% too narrow, by our tests."], "caution": "Some of these results are doubtful; see the notes after them.", "values": {"gap_slope_with_pressure_meV_per_GPa": null, "gap_slope_with_log_volume_eV": null, "least_direct_gap_slope_with_log_volume_eV": null, "hydrostatic_bulk_modulus_GPa": 180}, "structure": {"cell": {"a": 5.463, "b": 7.788, "c": 5.299}, "sites": [["Mg", "4c", 0.0385, 0.25, 0.4973], ["Hf", "4a", 0, 0, 0], ["O", "4c", 0.4188, 0.25, 0.3683], ["O", "8d", 0.1745, 0.5705, 0.3308]], "relaxed_in": "r²SCAN", "starting_structure": "a guess, made by putting other elements into another crystal's structure, and relaxing or resizing it with learned potentials"}, "ground_state": {"method": "r²SCAN", "program": "dft", "energy_above_hull_meV_per_atom": 108, "band_gap_eV": 5.18, "band_gap_with_spin_orbit_eV": 5.14, "magnetic_order": "none"}, "notes_on_the_results": {"notes": ["With 2% less and more volume (steps of 0.02 in ln V), and the shape and atoms relaxed, the pressure changes by +3.75 and −3.45 GPa, which is a bulk modulus of 180 GPa. Each 1% of volume changes a by 0.29%, b by 0.35% and c by 0.36%.", "The r²SCAN gap changes by +40 meV when squeezed and by −125 meV when stretched. Those make no single slope. The squeezed side alone gives a dE/d ln V of −2.00 eV and the stretched side −6.23, and neither counts as a result.", "The least direct gap changes by +40 meV when squeezed and by −125 meV when stretched. Those make no single slope. The squeezed side alone gives a dE/d ln V of −2.00 eV and the stretched side −6.23, and neither counts as a result.", "The remaining notes are on the crystal's structure and ground state.", "Another structure of this formula, one from Alexandria in space group R3c, lies 76 meV per atom below the crystal."]}, "run_times": {"this_property": ["r²SCAN relaxation in a fixed cell, 6 runs (20 atoms, 200 k-points): from 9 s (1 step) to 20 s (4 steps) on 16 vCPUs, summing to 92 s.", "r²SCAN single point with band energies, 3 runs (20 atoms, 36 k-points, bands at 54 k-points): 7 to 8 s each on 16 vCPUs (AMD EPYC), summing to 22 s.", "Together these used 30 vCPU-minutes."]}}